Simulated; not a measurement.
{"material": "amorphous Ta₆₇Hf₂₃Nb₁₀ oxide", "family": "optical oxide films and glasses", "design": {"base": "Ta", "second": "Hf", "second_percent": 23, "third": "Nb", "third_percent": 10, "fourth": null, "fourth_percent": 0}, "nominal_atomic_percent": {"Hf": 6.79, "Nb": 2.95, "O": 70.46, "Ta": 19.79}, "method": "One cell of this glass, which learned potentials quenched from the melt and DFT then relaxed. One cell's values scatter about the glass's. Springs kept the hot anions from pairing. So fast a quench leaves more disorder than a real glass has, and the composition may really crystallise or unmix. VASP then calculated the cells in r²SCAN+rVV10 at one k-point, without spin. A cell counts as relaxed if no force is over 0.15 eV/Å. A learned potential proposes how the ions follow a strain or a field, and directions in which it slides are pinned. That can leave one cell's modulus a fifth too high. The moduli are Voigt's averages, an upper bound. Neighbours are counted within 1.32 times the cation's usual distance to its three nearest anions, and their means are over the cations. The mean bond length averages each kind of bond's median. The formation energy is from the elements' crystals and molecules, whose runs had their own cutoff and k-meshes, with no correction. The electrons' responses are plain r²SCAN's. The spectrum is of independent electrons on a finer mesh, with the empty bands raised by HSE06's shift. Tauc's line is fitted where α is 30,000 to 200,000 per cm, and no gap is given where it ends well below the cells' lowest transitions. The index is at 633 nm, from ε∞ in a finite field, with that spectrum's dispersion.", "check_against_measurements": {"summary": "Against measurements on dense films and bulk glasses of oxides and oxynitrides, this method's mean error, and its root-mean-square error in a change, were: density 1% low and 5% (45 cases); Young's modulus 18% low and 21% (29 cases); index 1% high and 3% (34 cases); dielectric constant κ 3% low and 37% (76 cases); Tauc gap 13% low and 23% (31 cases, and 1 with no value). Over amorphous materials of all sorts, they were 1% high and 2% for 50 bond lengths, and 1% high and 13% for 53 coordination numbers. No formation energy or thermal conductivity was compared.", "properties": {"density": {"bar": "met", "least_change_taken_as_resolved": "12%"}, "Young's modulus": {"bar": "missed, with an error in a change of 21% (23% among films), against a bar of 11% and 64% for predicting no change", "least_change_taken_as_resolved": "26%"}, "refractive index": {"bar": "missed, with an error in a change of 4.1% among films, against a bar of 3.5% and 19% for predicting no change", "least_change_taken_as_resolved": "7%"}, "dielectric constant κ": {"bar": "missed, with an error in a change of 37% (45% among films), against a bar of 15% and 90% for predicting no change", "least_change_taken_as_resolved": "57%"}, "Tauc gap": {"bar": "missed, with an error in a change of 23%, against a bar of 9% and 39% for predicting no change", "least_change_taken_as_resolved": "26%"}, "mean bond length": {"bar": "missed, with an error in a change of 2.7% among films, against a bar of 2% and 22% for predicting no change", "least_change_taken_as_resolved": "4%"}, "mean coordination number": {"bar": "missed, with an error in a change of 13% (15% among films), against a bar of 10% and 69% for predicting no change", "least_change_taken_as_resolved": "17%"}}}, "atoms_in_the_cell": {"Hf": 7, "Nb": 3, "O": 69, "Ta": 19}, "density_g_per_cm3": 7.444, "youngs_modulus_gpa": 95.65, "mean_coordination": 5.862, "mean_bond_length_angstrom": 1.997, "formation_energy_ev_per_atom": -3.119, "static_dielectric_constant": 16.144, "refractive_index": 2.077, "tauc_gap_ev": 4.407, "bulk_modulus_gpa": 74.344, "shear_modulus_gpa": 37.201, "electronic_dielectric_constant": 4.142, "hse06_gap_between_levels_at_gamma_ev": 4.017, "failures": [], "structure_from_the_learned_potential": {"cubic_cell_side_angstrom": 11.088, "positions_angstrom": {"Hf": [[1.225, 7.728, 2.4], [9.019, 3.336, 10.705], [5.442, 7.891, 9.967], [9.693, 9.786, 3.693], [2.32, 10.904, 2.905], [10.355, 1.956, 3.025], [6.26, 5.942, 4.915]], "Nb": [[11.036, 7.237, 10.232], [8.074, 7.343, 7.516], [0.1, 1.889, 8.806]], "O": [[5.719, 5.386, 2.764], [4.993, 8.607, 0.688], [3.341, 10.893, 7.054], [9.925, 7.181, 8.55], [10.107, 10.752, 5.47], [1.39, 6.728, 4.12], [5.075, 3.245, 0.856], [7.038, 3.244, 9.712], [0.196, 0.119, 3.012], [10.53, 9.182, 10.717], [4.874, 9.226, 5.575], [1.363, 1.496, 7.233], [2.61, 1.128, 4.404], [0.37, 6.111, 6.613], [10.787, 3.379, 7.715], [3.567, 2.748, 6.942], [8.997, 1.85, 9.328], [10.222, 8.232, 4.967], [2.555, 1.174, 1.346], [6.256, 10.685, 2.412], [7.375, 8.793, 10.489], [4.27, 8.666, 8.557], [1.814, 9.127, 3.991], [5.586, 4.883, 6.603], [7.71, 4.386, 0.885], [8.775, 10.202, 1.67], [7.01, 0.593, 10.955], [5.058, 1.371, 8.942], [9.497, 6.899, 0.145], [2.853, 5.451, 7.762], [4.053, 9.915, 3.373], [1.516, 8.533, 9.474], [7.3, 7.692, 1.851], [0.172, 2.493, 4.767], [4.15, 6.225, 5.055], [0.863, 9.104, 7.051], [8.655, 0.739, 3.545], [6.78, 6.941, 8.745], [7.769, 9.502, 4.369], [6.171, 0.711, 4.946], [7.357, 0.122, 7.953], [10.422, 8.373, 2.352], [5.627, 7.844, 3.754], [2.106, 2.298, 9.435], [1.058, 6.826, 0.613], [0.542, 2.985, 1.896], [9.296, 4.841, 9.488], [3.541, 6.817, 10.23], [2.423, 4.18, 0.199], [0.812, 5.678, 9.316], [2.469, 10.778, 9.325], [10.499, 0.174, 8.25], [6.577, 3.72, 4.66], [1.829, 9.564, 1.241], [6.825, 2.243, 2.626], [8.467, 1.628, 6.235], [9.141, 1.958, 1.218], [0.503, 0.765, 10.684], [5.72, 6.194, 0.215], [7.019, 7.374, 6.023], [4.436, 4.366, 9.493], [11.037, 3.103, 10.401], [8.886, 3.262, 3.692], [8.0, 5.716, 3.792], [3.45, 7.364, 2.561], [8.756, 5.596, 6.894], [2.537, 4.011, 5.038], [8.66, 9.148, 7.314], [2.774, 8.014, 6.224]], "Ta": [[9.153, 10.938, 6.999], [2.759, 5.302, 9.74], [8.554, 8.471, 0.77], [3.306, 1.318, 8.213], [10.284, 5.245, 7.922], [5.301, 7.231, 1.91], [6.003, 10.038, 4.236], [7.52, 2.055, 4.687], [3.778, 4.775, 6.339], [7.578, 0.715, 1.721], [3.652, 8.195, 4.482], [2.62, 9.284, 7.838], [7.385, 4.31, 2.787], [6.981, 1.319, 9.265], [0.717, 7.68, 5.68], [1.818, 2.337, 5.517], [5.811, 4.305, 10.798], [1.577, 2.508, 0.445], [1.142, 10.07, 10.662]]}}, "structure_relaxed_by_dft": {"cubic_cell_side_angstrom": 11.063, "positions_angstrom": {"Hf": [[1.227, 7.665, 2.359], [9.018, 3.334, 10.681], [5.438, 7.893, 9.937], [9.671, 9.763, 3.684], [2.288, 10.865, 2.905], [10.324, 1.968, 3.029], [6.255, 5.936, 4.909]], "Nb": [[10.999, 7.224, 10.178], [8.054, 7.3, 7.501], [0.115, 1.853, 8.794]], "O": [[5.696, 5.386, 2.765], [4.996, 8.622, 0.681], [3.331, 10.861, 7.028], [9.924, 7.155, 8.514], [10.098, 10.725, 5.453], [1.377, 6.691, 4.09], [5.106, 3.289, 0.879], [7.051, 3.241, 9.681], [0.179, 0.116, 2.999], [10.492, 9.172, 10.69], [4.849, 9.185, 5.581], [1.378, 1.49, 7.225], [2.6, 1.143, 4.371], [0.379, 6.069, 6.582], [10.774, 3.342, 7.696], [3.569, 2.752, 6.923], [9.014, 1.84, 9.297], [10.167, 8.191, 4.941], [2.527, 1.117, 1.32], [6.237, 10.649, 2.417], [7.374, 8.807, 10.457], [4.249, 8.641, 8.526], [1.791, 9.084, 3.985], [5.593, 4.915, 6.615], [7.718, 4.415, 0.868], [8.762, 10.199, 1.68], [6.988, 0.602, 10.93], [5.065, 1.376, 8.907], [9.469, 6.885, 0.136], [2.854, 5.457, 7.762], [4.026, 9.897, 3.384], [1.49, 8.521, 9.453], [7.288, 7.698, 1.847], [0.139, 2.472, 4.787], [4.148, 6.211, 5.034], [0.832, 9.08, 7.013], [8.631, 0.759, 3.55], [6.769, 6.901, 8.745], [7.751, 9.512, 4.376], [6.137, 0.724, 4.951], [7.359, 0.074, 7.952], [10.397, 8.34, 2.326], [5.62, 7.839, 3.743], [2.11, 2.292, 9.427], [1.061, 6.749, 0.574], [0.541, 2.999, 1.91], [9.298, 4.846, 9.471], [3.53, 6.835, 10.227], [2.445, 4.171, 0.224], [0.806, 5.655, 9.267], [2.445, 10.762, 9.293], [10.507, 0.137, 8.249], [6.548, 3.723, 4.66], [1.811, 9.5, 1.255], [6.799, 2.243, 2.633], [8.45, 1.615, 6.248], [9.117, 1.955, 1.218], [0.48, 0.776, 10.668], [5.718, 6.208, 0.204], [6.997, 7.381, 6.017], [4.423, 4.376, 9.479], [11.032, 3.11, 10.388], [8.851, 3.271, 3.681], [7.976, 5.708, 3.771], [3.439, 7.358, 2.543], [8.728, 5.559, 6.878], [2.513, 4.03, 5.036], [8.681, 9.094, 7.306], [2.745, 7.969, 6.214]], "Ta": [[9.146, 10.886, 6.992], [2.741, 5.313, 9.744], [8.555, 8.467, 0.766], [3.306, 1.305, 8.198], [10.28, 5.2, 7.884], [5.302, 7.237, 1.9], [5.969, 10.02, 4.245], [7.501, 2.058, 4.699], [3.778, 4.755, 6.349], [7.55, 0.715, 1.718], [3.629, 8.155, 4.477], [2.596, 9.256, 7.813], [7.34, 4.298, 2.762], [6.989, 1.316, 9.232], [0.7, 7.653, 5.647], [1.812, 2.346, 5.497], [5.826, 4.324, 10.752], [1.578, 2.506, 0.455], [1.132, 10.06, 10.657]]}}, "run_times": ["melt and quench on the learned potential PET-MAD-S 1.6 (with VASP's single points, to correct its pressure), 6 runs (98 to 102 atoms): 3,206 to 7,614 s each on 4 vCPUs (AMD EPYC, Intel Xeon).", "r²SCAN+rVV10 relaxation in VASP, 6 runs (98 to 102 atoms): 358 to 2,519 s each on 16 vCPUs (AMD EPYC, Intel Xeon).", "r²SCAN response to a field in VASP, 4 runs (98 to 102 atoms): 2,877 to 3,300 s each on 16 vCPUs (AMD EPYC).", "r²SCAN response to a field in VASP (again, by damped steps, as the Born charges had missed their sum rule) (98 atoms): 5,937 s on 16 vCPUs (AMD EPYC).", "r²SCAN+rVV10 force constants in VASP, 4 runs (98 to 102 atoms): 765 to 1,217 s each on 16 vCPUs (AMD EPYC, Intel Xeon).", "r²SCAN+rVV10 elastic constants in VASP, 6 runs (98 to 102 atoms): 1,037 to 4,255 s each on 16 vCPUs (AMD EPYC, Intel Xeon).", "HSE06 levels in VASP, 4 runs (98 to 102 atoms): 275 to 337 s each on 16 vCPUs (AMD EPYC, Intel Xeon).", "r²SCAN optical spectrum in VASP, 4 runs (98 to 102 atoms): 780 to 1,160 s each on 16 vCPUs (AMD EPYC, Intel Xeon).", "r²SCAN response to a field in VASP (again, by damped steps, as the Born charges had missed their sum rule), with no result: 6,774 s on 16 vCPUs (AMD EPYC)."]}